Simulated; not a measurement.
{"formula": "LaNi2P2", "space_group": "I4/mmm", "property": "surface energy and work function", "of": {"face": "(1 0 1)", "termination": "P, with Ni at 0.39 Å beneath it as cut"}, "method": {"name": "r²SCAN on a slab", "program": "dft", "known_error": "In our r²SCAN tests, work functions were 0.2 eV too low on average and up to 0.7 (37 faces of 16 crystals), and five elements' mean surface energies within 21% of measurement; compounds' are untested."}, "notes": ["The slab has no spin, so any moment that Ni would take up at the face is left out.", "The surface stress is rough: in our test on one face of a metal, it went from 0.8 to 1.9 N/m with the mesh and the thickness.", "The slab is bare and stoichiometric. A learned potential (PET-OMat) chose its cut and starting positions, from which r²SCAN relaxed it. A reconstruction may have been missed, and no other thickness was tried."], "caution": "The crystal's structure or ground state is in some doubt; see the notes after the results.", "structure": {"cell": {"a": 3.902, "c": 10.529}, "sites": [["La", "2a", 0, 0, 0], ["Ni", "4d", 0, 0.5, 0.25], ["P", "4e", 0, 0, 0.3559]], "relaxed_in": "r²SCAN", "starting_structure": "a measured one from the Crystallography Open Database", "slab": {"atoms": 20, "thickness_A": 14.6, "surface_cell": {"a": 3.9, "b": 5.94, "gamma": 109.2}}}, "values": {"surface_energy_J_per_m2": 1.15, "work_function_eV": 4.52, "tensile_surface_stress_averaged_over_directions_N_per_m": 2.0, "outer_atoms_move_out_from_slab_middle_A": {"P": -0.05}}, "ground_state": {"method": "r²SCAN", "program": "dft", "energy_above_hull_meV_per_atom": 14, "magnetic_order": "none"}, "notes_on_the_results": {"notes": ["The cut breaks 18.3 La–P (3.15 Å), 9.1 La–Ni (3.28 Å), 9.1 Ni–Ni (2.76 Å), 9.1 Ni–P (2.25 Å) and 4.6 La–La (3.90 Å) bonds per nm², for the two new faces together.", "The remaining notes are on the crystal's structure and ground state.", "Its cell's c ends 9% longer than in the measured structure from which it began, which is beyond the usual error."]}, "run_times": {"this_property": ["The learned potential PET-OMat, first guess at the structure, which DFT may not use (5 atoms): 9 s on 4 vCPUs (AMD EPYC).", "The learned potential PET-OMat, screening and relaxations of candidate slabs, 3 runs (at most 112 atoms): from 39 s (1 face) to 2.4 min (12 faces) on 16 vCPUs (AMD EPYC), summing to 3.7 min.", "r²SCAN relaxation in a fixed cell, 4 runs (cell with vacuum): from 35 s (20 atoms, 100 k-points, 6 steps) to 1.7 min (30 atoms, 50 k-points, 5 steps) on 16 vCPUs (AMD EPYC), summing to 4.7 min.", "r²SCAN single point, 5 runs: from 35 s (20 atoms, 196 k-points, cell with vacuum) to 70 s (30 atoms, 98 k-points, cell with vacuum) on 16 vCPUs (AMD EPYC), summing to 3.9 min.", "r²SCAN single point, 2 runs (5 atoms): 61 s (3,528 k-points) and 73 s (2,450 k-points) on 4 vCPUs (AMD EPYC).", "Together these used 3.4 vCPU-hours.", "These runs were for 4 cuts of its faces together."]}}